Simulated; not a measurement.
{"formula": "Rb2NaHgF6", "space_group": "I4/m", "property": "refractive index and optical absorption", "method": {"name": "r²SCAN by independent particles, moved to HSE06's gap, without excitons, local fields, phonons or spin–orbit coupling", "program": "dft", "known_error": "We have no test on magnets, and in our tests on 54 other crystals with direct gaps over 1.2 eV, it missed the refractive index measured below the gap by 3% on average."}, "notes": ["The onsets share the error of HSE06's gap. We have no test on such magnets, and in our tests on 44 magnetic insulators of 3d metals HSE06 missed the measured gap by 0.7 eV on average.", "Coordinates of k are in the reciprocal axes of the conventional cell.", "The remaining notes are on the crystal's structure and ground state.", "r²SCAN can choose the wrong magnetic order, or give one to a crystal that really has none."], "caution": "Some of these results are doubtful; see the notes after them.", "values": {"refractive_index_at_long_wavelengths": 1.73, "electronic_permittivity": 2.98, "refractive_index_at_589_nm": 1.41, "refractive_index_at_589_nm_by_polarisation": {"across c": 1.51, "along c": 1.19}, "birefringence_at_long_wavelengths": 0.079, "birefringence_at_589_nm": 0.319, "abbe_number": null, "onset_of_direct_absorption_at_1_per_μm_eV": 1.49, "onset_above_band_gap_eV": 0.09, "onset_of_direct_absorption_at_10_per_μm_eV": 1.56, "direct_absorption_at_589_nm_per_μm": 0.052, "efficiency_of_an_ideal_solar_cell_0.5_μm_thick_by_direct_absorption_percent": 21.0}, "structure": {"cell": {"a": 6.069, "c": 9.163}, "sites": [["Rb", "4d", 0, 0.5, 0.25], ["Na", "2a", 0, 0, 0], ["Hg", "2b", 0, 0, 0.5], ["F", "4e", 0, 0, 0.2438], ["F", "8h", 0.2249, 0.2935, 0]], "relaxed_in": "r²SCAN", "starting_structure": "a calculated one from the Open Quantum Materials Database"}, "ground_state": {"method": "r²SCAN", "program": "dft", "energy_above_hull_meV_per_atom": 0, "magnetic_order": "ferromagnetic", "kind_of_order_is_decided_in_this_method": false}, "notes_on_the_results": {"notes": ["Every transition is moved up by 1.16 eV, which makes the least direct gap 1.49 eV, as in HSE06. The band gap in HSE06 is 1.40 eV, and without phonons nothing is absorbed between the two.", "The transition across r²SCAN's least direct gap, at the zone-boundary point k = (0.5, 0.5, 0.5), is weak: its Kane energy 2|p|²/m is 0.08 eV, as a mean over polarisations (0.00 across c and 0.24 along c). No transition at that point up to 3.0 eV higher has a mean Kane energy of 1 eV. But absorption is strong just above that gap, so the transition across the least direct gap doesn't describe the edge.", "The polarisations' onsets lie close together: their spread, from where one reaches 1 per μm to where all do, is 0.08 eV.", "Up to 8 eV, the mean ε₂, smoothed by 0.1 eV, has peaks of 3.0 at 1.7 eV, 0.76 at 2.6 eV, 1.1 at 3.9 eV and 4.2 at 4.8 eV.", "Light of 589 nm lies above the direct gap, so the index there is the real part of a complex one, which we haven't tested and which can change fast with the wavelength. The mean index rises by 0.6806 from 656 to 486 nm, for an Abbe number of 0.6, which doesn't count, since the crystal absorbs at or near those wavelengths.", "Sunlight (AM1.5G) offers 32.9 mA/cm² above the band gap of 1.40 eV, of which a film 500 nm thick on a mirror, with no reflection at its front, absorbs 20.9 by direct transitions. With only the radiative loss of a perfect absorber with that gap, a film's efficiency would be 21.0%. That is as uncertain as the absorption near the edge.", "The shift exceeds the gap that it corrects, so the strength of the absorption near the edge is uncertain. Where that absorption is strong, the index is uncertain too, even at long wavelengths. In a magnet one shift for all transitions is crude, and those within an ion's own shell, which colour many such crystals, are missing. If p, d or f levels of Hg form a band edge, spin–orbit coupling mixes them, which can brighten a weak or forbidden transition, though not one that parity forbids.", "The remaining notes are on the crystal's structure and ground state.", "The magnetic order is undecided, since the lowest states are too close to rank with confidence.", "The gap depends on the order: in r²SCAN and on the same k-points, another state, with opposed spins and no net moment, has a gap that is 0.18 eV wider.", "In r²SCAN, a gap as narrow as this crystal's is often half the real one, or less."]}, "run_times": {"this_property": ["HSE06 single point (10 atoms, 4×4×4 k-mesh, spin-polarised): 10 s on 16 vCPUs (AMD EPYC).", "r²SCAN single point with independent-particle optics (10 atoms, 6×6×6 k-mesh, 80 bands, k·p interpolation between the k-points, spin-polarised): 83 s on 4 vCPUs (Intel Xeon).", "r²SCAN single point with independent-particle optics (10 atoms, 6×6×6 k-mesh, 1 k-point for the optics, 13 empty bands, spin-polarised): 62 s on 4 vCPUs (Intel Xeon).", "Together these used 12 vCPU-minutes."]}}